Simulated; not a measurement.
{"formula": "NaLiHfCl6", "space_group": "P-31c", "property": "orbital make-up of the electronic states", "method": {"name": "r²SCAN+rVV10, with Löwdin's projections of the states", "program": "our DFT code", "known_error": "In our tests on 61 crystals, our DFT code and VASP agreed within 0.05 eV on a centre and 1 point on a share nine times in ten, but another choice of orbitals often changes a share by 10 to 60% of itself, and typically moves a centre by 0.1 eV, or by 0.3 for an early metal's d and 0.7 for a metal's p."}, "notes": ["Our DFT code projects the states on free atoms' orbitals, made orthogonal by Löwdin's method, and our own script averages over energy, so counts and shares are approximate.", "A shell's centre is the mean energy of the middle 80% of its filled states, over all its element's atoms, and its marks are the means around their 10% and 90% points. Its count includes its share of the bonds, so a formally empty shell has one too.", "Energies are from the valence-band top, and states are counted down to −17 eV. A shell may have gaps between its marks, so its centre is a mean and needn't be a level. Weight in a distant band can pull a mark far out, and the centre too.", "The shares of the highest filled and the lowest empty state are means over any states that are degenerate with them. Those within 0.3 eV can differ, since a flatter band nearby can outweigh that state.", "The rest of the states lies in shells that aren't named, such as most elements' outer s, or in no orbital, as between the atoms. Most metals' empty p shells aren't projected on, so their neighbours' counts and shares take in part of that weight.", "These states are calculated without spin–orbit coupling, which would split Hf 5d.", "The remaining notes are on the crystal's structure and ground state.", "The gap of a halide in r²SCAN+rVV10 is typically 25 to 35% too narrow, by our tests."], "values": {"filled_shells": {"Hf 5d": {"electrons_per_atom": 2.4, "centre_eV": null, "lower_mark_eV": null, "upper_mark_eV": -1.4}, "Cl 3p": {"electrons_per_atom": 5.5, "centre_eV": -1.36, "lower_mark_eV": -2.8, "upper_mark_eV": -0.2}}, "shares_within_0.3_eV_of_the_valence_band_top_percent": {"Cl 3p": 99, "Hf 5d": 1, "the rest": 1}, "shares_within_0.3_eV_of_the_conduction_band_bottom_percent": {"Hf 5d": 76, "Cl 3p": 17, "the rest": 7}, "shares_of_the_highest_filled_state_percent": {"Cl 3p": 99}, "shares_of_the_lowest_empty_state_percent": {"Hf 5d": 75, "Cl 3p": 15, "the rest": 10}}, "structure": {"cell": {"a": 6.391, "c": 11.994}, "sites": [["Na", "2b", 0, 0, 0], ["Li", "2c", "1/3", "2/3", 0.25], ["Hf", "2d", "2/3", "1/3", 0.25], ["Cl", "12i", 0.0099, 0.3615, 0.6328]], "relaxed_in": "r²SCAN+rVV10", "starting_structure": "a calculated one from the Alexandria database"}, "ground_state": {"method": "r²SCAN+rVV10", "program": "our DFT code", "energy_above_hull_meV_per_atom": 0, "magnetic_order": "none"}, "notes_on_the_results": {"notes": ["Part of Hf 5d lies far down, among the s bands, which pull its lower mark down to −13.5 eV, and can pull its centre too, which comes out at −3.53 eV, so neither is given as a value."]}, "run_times": {"this_property": ["Our DFT code, r²SCAN+rVV10 single point with density of states (18 atoms, 75 k-points, 500-point k-mesh for the density of states): 27 s on 16 vCPUs (Intel Xeon)."]}}